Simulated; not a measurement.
{"formula": "CuInHfSe3", "space_group": "P2_1/m", "property": "Bader charges", "method": {"name": "r²SCAN, with Bader's analysis of the density", "program": "our DFT code", "known_error": "In our tests on over 100 crystals, our DFT code's and VASP's mean charges of an element differed by 0.01 e in the median, and by about 0.3 e at most, in perchlorates, where our DFT code's match a calculation with all the electrons."}, "notes": ["Sites are numbered by element in the order of the structure's list, and are given only where an element's atoms differ by 0.05 e or more.", "A Bader charge is not an oxidation state: in a salt it's usually smaller, and in an alloy it also counts how the atoms share the space.", "Our own script averages the atoms' charges, and gives any maximum of the density on a bond between two like atoms of a non-metal or metalloid to those atoms.", "The values leave out spin–orbit coupling.", "The remaining notes are on the crystal's structure and ground state.", "r²SCAN puts Cu's and Ag's filled d levels too high, so such a compound's gap is typically 0.6 to 1.1 eV too narrow, and can close."], "structure": {"cell": {"a": 8.098, "b": 3.833, "c": 10.171, "beta": 112.44}, "sites": [["Cu", "2e", 0.0773, 0.25, 0.1001], ["In", "2e", 0.275, 0.25, 0.8062], ["Hf", "2e", 0.6954, 0.25, 0.6666], ["Se", "2e", 0.0784, 0.25, 0.3389], ["Se", "2e", 0.5577, 0.25, 0.3738], ["Se", "2e", 0.7537, 0.25, 0.9375]], "relaxed_in": "r²SCAN", "starting_structure": "a calculated one from the Open Quantum Materials Database"}, "values": {"mean_charges_e": {"Cu": 0.32, "In": 0.69, "Hf": 2.06, "Se": -1.02}, "charges_of_unlike_sites_e": {"Se1": -1.01, "Se2": -1.13, "Se3": -0.92}, "mean_basin_volumes_Å3": {"Cu": 13.3, "In": 28.9, "Hf": 13.2, "Se": 30.1}}, "ground_state": {"method": "r²SCAN", "program": "our DFT code", "energy_above_hull_meV_per_atom": 80, "magnetic_order": "none"}, "run_times": {"this_property": ["Our DFT code, r²SCAN single point with Bader charges (12 atoms, 140 k-points): 57 s on 4 vCPUs (AMD EPYC)."]}}